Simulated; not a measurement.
{"formula": "Al2CrF9", "space_group": "P-3m1", "property": "lattice thermal conductivity", "of": {"temperature_K": 300}, "method": {"name": "harmonic phonons by finite displacements in r²SCAN+U", "program": "Our DFT code for the forces and phonopy 4.13 for the interpolation, with our own scripts for the force constants and sums", "known_error": "In our tests of r²SCAN, 11 of 136 crystals with a measured structure had an imaginary mode, and in 7 crystals whose lowest mode was at 20i to 73i cm⁻¹, VASP's lay within 9 cm⁻¹ of it."}, "notes": ["Its magnetic state has less symmetry than its space group, as has any distortion that comes with it, which can split modes, and where it makes two kinds of one named point, the softer is listed.", "The remaining notes are on the crystal's structure and ground state.", "In our tests on five chlorides and bromides, the gap in r²SCAN with a U was up to 1.5 eV too narrow. We have tested no fluoride, whose gap may be several eV too narrow.", "r²SCAN+U can choose the wrong magnetic order, or give one to a crystal that really has none."], "caution": "Some of these results are doubtful; see the notes after them.", "structure": {"cell": {"a": 5.18, "c": 6.367}, "sites": [["Al", "2d", "1/3", "2/3", 0.3407], ["Cr", "1a", 0, 0, 0], ["F", "3f", 0.5, 0, 0.5], ["F", "6i", 0.1711, 0.8289, 0.1753]], "relaxed_in": "r²SCAN+U (U = 1 eV on Cr)", "starting_structure": "a calculated one, made by putting other elements into a structure from the Materials Project or the Crystallography Open Database and relaxing it with the learned potential PET-OMat"}, "values": {"conductivity_W_per_m_K": null}, "ground_state": {"method": "r²SCAN+U", "program": "our DFT code", "energy_above_hull_meV_per_atom": 25, "magnetic_order": "antiferromagnetic"}, "notes_on_the_results": {"notes": ["No conductivity was calculated, since the Boltzmann equation needs every phonon to be real.", "There are imaginary modes at 3 of the 6 wavevectors that were calculated. The lowest calculated mode is 72i cm⁻¹ at A. It has 100% of its kinetic energy on F, and moves the atoms mostly perpendicular to c. F moves furthest. So the crystal would distort at 0 K, unless zero-point motion prevents it. Heat can make such a structure stable, which harmonic phonons can't show."]}, "run_times": {"this_property": ["Our DFT code, r²SCAN+U single point (24 atoms, 32 k-points, spin-polarised): 38 s on 4 vCPUs (Intel Xeon).", "Our DFT code, r²SCAN+U single point, 102 runs (spin-polarised): from 7 s (24 atoms, 32 k-points) to 23 s (48 atoms, 16 k-points) on 16 vCPUs, summing to 25 min.", "Our DFT code, PBEsol+U single point (24 atoms, 36 k-points, spin-polarised): 19 s on 4 vCPUs (Intel Xeon).", "Our DFT code, PBEsol+U single point (24 atoms, 120 k-points, spin-polarised): 11 s on 16 vCPUs (AMD EPYC).", "Our DFT code, PBEsol+U relaxation (24 atoms, 36 k-points, spin-polarised, 5 steps): 12 s on 16 vCPUs (AMD EPYC).", "Our DFT code, PBEsol+U single point with band energies, 2 runs (24 atoms, 120 k-points, spin-polarised): 17 s (bands at 31 k-points) and 19 s (bands at 94 k-points) on 16 vCPUs (AMD EPYC).", "Our DFT code, PBEsol+U DFPT permittivity and Born charges with their ground state (24 atoms, 36 k-points, further k-points of its own for the field's response, spin-polarised): 24 s on 16 vCPUs (AMD EPYC).", "phonopy, phonon spectrum and thermal properties from given force constants (12 atoms): 6 s on 4 vCPUs (AMD EPYC).", "phonopy, phonon density of states from given force constants (12 atoms): 4 s on 4 vCPUs (AMD EPYC).", "Together these used 7.2 vCPU-hours."]}}